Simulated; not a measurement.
{"formula": "Na3Sb(BO3)(PO4)", "space_group": "P2_1/m", "property": "Mössbauer parameters", "of": {"nucleus": "121Sb"}, "method": {"name": "r²SCAN", "program": "dft", "known_error": "In our tests its isomer shifts missed 16 measured ones by 0.5 mm/s on average, and its quadrupole couplings missed 83 measured ones of various elements, three of them Sb's, by 10% in the median."}, "notes": ["The parameters are for atoms at rest. Velocities are for the γ ray of 37.13 keV. The coupling is eQVzz, for the ground level's tabulated quadrupole moment Q of −543 mb (Stone, IAEA, INDC(NDS)-0833, 2021).", "The isomer shift is against InSb, from the density at the nucleus by a straight line that is fitted to the measured shifts of 16 sites. In our tests that line put InSb itself at +0.47 mm/s, and not at zero. How well it ranks similar crystals hasn't been tested.", "Spin–orbit coupling is left out, which can move the gradients at and beside Sb. In our tests it moved some heavy elements' by next to nothing, and Bi's in Bi₂Se₃ by over half.", "The remaining notes are on the crystal's structure and ground state.", "The gap in r²SCAN is typically 20 to 30% too narrow, by our tests."], "structure": {"cell": {"a": 5.423, "b": 6.765, "c": 9.357, "beta": 94.45}, "sites": [["Na", "2e", 0.2198, 0.25, 0.4376], ["Na", "4f", 0.2639, 0.5064, 0.7414], ["Sb", "2e", 0.7936, 0.25, 0.8506], ["B", "2e", 0.7539, 0.25, 0.5707], ["P", "2e", 0.2515, 0.25, 0.1054], ["O", "2e", 0.1744, 0.25, 0.9408], ["O", "2e", 0.5381, 0.25, 0.6426], ["O", "2e", 0.5287, 0.25, 0.1298], ["O", "2e", 0.7736, 0.25, 0.4304], ["O", "2e", 0.9698, 0.25, 0.6686], ["O", "4f", 0.1351, 0.0703, 0.1792]], "relaxed_in": "r²SCAN", "starting_structure": "a calculated one from the Materials Project"}, "values": {"sites": {"Sb": {"isomer_shift_mm_per_s": -6.02, "quadrupole_coupling_mm_per_s": 16.18, "Vzz_1e21_V_per_m2": -36.9, "asymmetry": 0.16, "Vzz_axis": "towards a neighbouring O"}}}, "ground_state": {"method": "r²SCAN", "program": "dft", "energy_above_hull_meV_per_atom": 51, "magnetic_order": "none"}, "notes_on_the_results": {"notes": ["By Löwdin's projections, Sb's valence shell holds 1.72 s and 1.78 p electrons, of which the p orbital along the axis of Vzz holds 0.75 electrons, and the two across it 0.51 each on average. These counts move charge from anions to cations, so they compare only between sites with like neighbours, and to about 0.03 electron. In our tests such counts followed large changes of a gradient, but not always those of about 10%. In a few test crystals an s electron was worth about −19 mm/s of shift, and a p electron +1."]}, "run_times": {"this_property": ["r²SCAN single point with electric field gradients (26 atoms, 120 k-points): 14 s on 16 vCPUs (Intel Xeon).", "r²SCAN single point (26 atoms, 120 k-points): 17 s on 16 vCPUs (Intel Xeon).", "Together these used 8.3 vCPU-minutes."]}}